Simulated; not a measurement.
{"formula": "Ni1.75Mg0.25GeO4", "space_group": "Fd-3m", "property": "random alloy", "of": {"alloy": "(Ni1-xMgx)2GeO4", "x": 0.125}, "method": {"name": "r²SCAN+U (U = 2.4 eV on Ni) on a special quasirandom cell of 56 atoms, at 0 K and without the entropy of mixing; the gap is HSE06's without spin–orbit coupling, from that cell's highest filled level to its lowest empty one", "program": "The DFT code, and icet 4.0 for the arrangement", "known_error": "In our tests on 44 magnetic insulators of 3d metals, HSE06 missed the measured gap, mostly an edge of absorption, by 0.7 eV on average, and was usually too wide."}, "notes": ["The gap is that of one small arrangement, whose outermost levels may lie on a few atoms, so it can differ in a larger cell.", "In our tests two codes' mixing energies differed by up to 1.3 meV per atom, which here would be 0.04 eV in the interaction parameter.", "r²SCAN+U can choose the wrong magnetic order for an end member, or give one to a crystal that really has none.", "The cell holds only 2 Mg atoms, so it is a rough stand-in for a random alloy.", "The distances are means over each shared site's 6 nearest atoms."], "structure": {"origin_choice": 2, "cell": {"a": 8.239}, "sites": [[{"Ni": 0.875, "Mg": 0.125}, "16c", 0, 0, 0], ["Ge", "8b", 0.375, 0.375, 0.375], ["O", "32e", 0.2503, 0.2503, 0.2503]], "relaxed_in": "r²SCAN+U", "starting_structure": "one between the relaxed Ni2GeO4 and Mg2GeO4, both begun in the structure of Ni2GeO4, which is a calculated one from the Materials Project"}, "values": {"band_gap_eV": 3.98, "mixing_energy_meV_per_atom": -2.4, "interaction_parameter_eV_per_shared_site": -0.077, "formation_energy_eV_per_atom": -1.723, "net_spin_moment_μB_per_atom": 0.0, "mean_sizes_of_spin_moments_in_atomic_spheres_μB": {"Ni": 1.7, "O": 0.06}, "density_g_per_cm3": 5.83, "volume_Å3_per_atom": 9.99, "volume_above_vegards_law_percent": 0.0, "mean_nearest_neighbour_distances_Å": {"Ni–O": 2.06, "Mg–O": 2.06}}, "ground_state": {"method": "r²SCAN+U", "program": "dft", "energy_above_hull_meV_per_atom": 0}, "notes_on_the_results": {"notes": ["The cell's spins were started in the antiferromagnetic order that was found for Ni2GeO4. No other start was tried, so a lower state may exist, and a real alloy's spins may be disordered. The mixing energy is taken from each end member's own lowest state, which for Mg2GeO4 has no moments.", "The structure is the supercell's average, in Ni2GeO4's symmetry, and the atoms lie up to 0.01 Å from its sites. A learned potential took the relaxation's first steps, and DFT finished it.", "The formation energy is relative to Ni's fitted energy, hcp Mg, diamond Ge and O₂'s fitted energy."]}, "run_times": {"this_property": ["r²SCAN+U single point, 10 runs: from 4 s (14 atoms, 4×4×4 k-mesh, spin-polarised) to 78 s (28 atoms, 216 k-points, spin-polarised) on 4 vCPUs, summing to 3.8 min.", "r²SCAN+U relaxation (14 atoms, 4×4×4 k-mesh, spin-polarised, 5 steps): 8 s on 4 vCPUs (Intel Xeon 6975P-C).", "r²SCAN+U single point with band energies (28 atoms, 216 k-points, bands at 64 k-points, spin-polarised): 4 s on one H100 GPU.", "r²SCAN+U single point with band energies (28 atoms, 216 k-points, bands at 6 k-points, spin-polarised): 54 s on 4 vCPUs (AMD EPYC 9R45).", "The learned potential PET-MAD, first guess at the structure, which DFT may not use (14 atoms): 11 s on 4 vCPUs (AMD EPYC).", "r²SCAN single point, 3 runs (14 atoms): from 8 s (4×4×4 k-mesh, spin-polarised) to 11 s (7×7×7 k-mesh) on 4 vCPUs (Intel Xeon), summing to 28 s.", "r²SCAN relaxation, 2 runs (14 atoms, 4×4×4 k-mesh): 8 s (4 steps) and 9 s (6 steps) on 4 vCPUs (Intel Xeon).", "r²SCAN single point with band energies, 2 runs (14 atoms, 7×7×7 k-mesh): 7 s (bands at 2 k-points) and 11 s (bands at 32 k-points) on 4 vCPUs (Intel Xeon).", "The learned potential PET-OMat, relaxations of the shaken end members, with the choice of their supercell (56 atoms): 30 s on 4 vCPUs (AMD EPYC).", "icet and the learned potential PET-OMat, search for a special quasirandom structure, and its relaxation to start DFT from (56 atoms): 27 s on 4 vCPUs (AMD EPYC).", "r²SCAN+U relaxation (56 atoms, 3×3×3 k-mesh, spin-polarised, 4 steps): 99 s on 16 vCPUs (Intel Xeon).", "r²SCAN+U single point (56 atoms, 96 k-points, spin-polarised): 2.8 min on 16 vCPUs (Intel Xeon).", "r²SCAN+U single point with band energies, 2 runs (56 atoms, 96 k-points, spin-polarised): 4.3 min (bands at 7 k-points) and 14 min (bands at 96 k-points) on 16 vCPUs (Intel Xeon).", "HSE06 single point (56 atoms, 12 k-points, spin-polarised): 5.1 min on 16 vCPUs (Intel Xeon).", "Together these used 7.9 vCPU-hours and 4 s of an H100.", "Its runs, timed or not, include those on its pure end members."]}}